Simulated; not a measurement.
{"material": "amorphous Hf₆₀Al₁₆Zr₁₆Ta₈ oxide", "nominal_atomic_percent": {"Al": 5.41, "Hf": 20.27, "O": 66.22, "Ta": 2.7, "Zr": 5.41}, "how_its_cells_were_made": "The learned potential PET-MAD-S 1.6 cooled 6 melts of about 99 atoms (starting temperature 4000 to 4400 K) at 93 to 260 K/ps, with its pressure corrected to DFT's, to 45% of their starting temperature, and then to 300 K in a few ps. VASP, in r²SCAN+rVV10 without spin, then relaxed each glass's atoms and volume at 0 K. Springs kept the hot anions from pairing. So fast a quench leaves more disorder than a real glass has, and the composition may really crystallise or unmix.", "cell": "Number 3 of 6. One cell's values scatter about the glass's.", "atoms_in_the_cell": {"Al": 5, "Hf": 20, "O": 65, "Ta": 3, "Zr": 5}, "structure": {"method": "A learned potential's quench, last relaxed in r²SCAN+rVV10 by our DFT code.", "cubic_cell_side_angstrom": 10.586, "positions_angstrom": {"Al": [[2.05, 9.88, 3.08], [5.32, 8.69, 10.19], [3.28, 5.29, 4.18], [10.46, 5.32, 0.22], [1.08, 1.11, 7.04]], "Hf": [[9.94, 8.9, 7.46], [4.3, 1.38, 7.57], [8.61, 6.24, 5.89], [6.64, 1.15, 10.2], [3.49, 1.55, 4.33], [5.41, 3.16, 1.98], [0.63, 6.58, 3.19], [6.26, 6.18, 1.4], [3.02, 6.28, 0.68], [7.17, 0.86, 3.47], [8.66, 1.69, 6.0], [1.49, 2.78, 2.24], [2.8, 9.11, 8.25], [8.33, 8.58, 3.15], [5.67, 4.07, 5.49], [4.99, 8.47, 3.42], [4.89, 7.02, 6.27], [6.66, 9.8, 6.9], [8.9, 3.5, 2.3], [7.54, 7.23, 8.99]], "O": [[1.49, 5.76, 4.94], [6.54, 9.69, 2.76], [9.83, 5.38, 1.93], [9.32, 6.67, 10.26], [1.59, 0.99, 3.4], [3.02, 7.45, 7.06], [1.06, 9.98, 7.25], [5.41, 1.81, 3.52], [6.76, 7.22, 3.03], [6.24, 3.98, 7.47], [8.8, 10.52, 6.99], [1.75, 2.0, 0.22], [4.02, 7.0, 4.38], [3.67, 8.15, 9.83], [3.12, 5.46, 9.3], [1.05, 7.01, 0.84], [4.09, 5.1, 5.98], [5.57, 6.51, 8.14], [8.64, 2.76, 7.65], [2.49, 3.43, 4.2], [6.33, 8.92, 8.71], [9.04, 8.8, 9.21], [4.85, 4.45, 3.57], [4.4, 9.88, 7.13], [10.42, 7.11, 6.66], [4.69, 4.91, 0.73], [0.99, 8.0, 8.83], [4.96, 2.11, 0.33], [2.46, 5.72, 2.6], [6.86, 0.78, 5.54], [6.65, 5.87, 5.55], [1.5, 4.4, 0.64], [3.78, 3.04, 8.67], [1.62, 4.16, 7.17], [9.34, 7.12, 4.16], [6.69, 7.77, 0.25], [0.4, 10.16, 10.37], [6.71, 3.11, 9.74], [8.0, 8.06, 6.93], [8.77, 10.28, 4.03], [3.44, 2.22, 2.18], [1.17, 8.42, 3.4], [6.17, 0.92, 8.23], [0.07, 3.61, 3.41], [5.88, 8.6, 5.37], [3.68, 10.04, 3.91], [7.1, 4.45, 2.08], [0.54, 5.25, 9.08], [10.18, 2.01, 1.52], [8.41, 5.64, 7.9], [4.75, 2.32, 5.84], [9.46, 8.68, 1.56], [9.38, 3.8, 10.38], [7.29, 1.92, 1.67], [6.95, 5.45, 9.98], [3.08, 0.4, 9.05], [0.05, 1.84, 5.84], [2.62, 1.35, 6.28], [9.5, 4.52, 5.64], [4.5, 7.38, 1.66], [0.61, 1.94, 8.58], [5.31, 10.29, 0.27], [2.66, 9.86, 1.45], [8.64, 0.96, 9.97], [8.22, 2.6, 4.12]], "Ta": [[10.41, 1.31, 10.29], [8.15, 4.01, 8.91], [10.38, 8.25, 10.56]], "Zr": [[5.13, 4.67, 9.02], [3.44, 0.74, 0.47], [0.75, 3.78, 5.35], [1.44, 6.2, 7.48], [1.89, 3.65, 9.26]]}}, "density": {"method": "The volume that VASP's r²SCAN+rVV10 gave after the learned potential's quench.", "known_error": "It was 4% from the measured density (root mean square) in 45 oxide glasses and dense films.", "g_per_cm3": 8.04}, "thermal_conductivity": {"method": "Calculated by the harmonic theory of Allen and Feldman, in r²SCAN+rVV10 without spin, by our plane-wave PAW DFT code. That relaxed the cell's atoms again at its volume, to 0.003 eV/Å, and found its force constants by perturbation theory, at 500 eV and Γ. They were interpolated to 4×4×4 wavevectors, with the long-ranged forces of the Born charges. A mode's diffusivity sums its couplings to the others by the heat flux, and we gave that sum's delta function a Gaussian's standard deviation of 1.2 meV, which is four spacings of the lower half of the modes. The modes have Bose–Einstein statistics, and the structure is frozen at every temperature. Anharmonicity, the long free paths of sound waves, any electrons' heat and a film's interfaces are left out.", "known_error": "It usually reads low, and it failed its check on films. For about 55 bulk oxide glasses at room temperature, it gave a median 0.8 of the measured value, and 0.65 to 1.1 for eight in ten. About a quarter of those were measured as diffusivities, which we multiplied by our own heat capacities. For 19 oxide and nitride films the median was 0.8 too, but that range was 0.5 to 1.6, and it predicted the changes between one laboratory's films no better than assuming none. In–Zn and In–Ga–Zn oxides read 0.45 to 0.75, and no oxide of Hf or Zr could be checked. Other temperatures are nearly unchecked, and the cold values can be much lower still, as Si₃N₄'s was at 100 K.", "cautions": ["Some of these results are doubtful; see the notes after them."], "at_300_k_w_per_m_k": 0.826, "along_x_y_and_z_at_300_k_w_per_m_k": [0.84, 0.868, 0.77], "by_temperature_w_per_m_k": {"100 K": 0.388, "150 K": 0.549, "200 K": 0.671, "250 K": 0.761, "300 K": 0.826, "400 K": 0.908, "500 K": 0.954, "600 K": 0.982}, "notes_on_the_results": {"cautions": ["In this cell, some interpolated modes away from Γ are imaginary, and are left out."]}}, "dielectric_response": {"method": "Perturbation theory in r²SCAN+rVV10 by our DFT code, on a shifted 2×2×2 mesh, with the ions' part from the harmonic modes at Γ. One soft mode can dominate that part in a cell.", "known_error": "These weren't themselves checked against measurements. In 356 oxide cells both constants were a median 2% above those of a method in VASP, whose static constant erred by about 25% against measured oxides. That one was 1.6 to 1.8 times too high for five of nine films with much La or Zr, and only 0.4 to 0.6 of the four highest measured constants, those of Nb₂O₅, SrTa₂O₆, LaLuO₃ and a bismuth borate.", "electronic_dielectric_constant": 4.28, "static_dielectric_constant": 19.8, "mean_born_charges_e": {"Al": 3.07, "Hf": 5.05, "O": -2.45, "Ta": 5.93, "Zr": 5.01}}, "notes_on_the_results": {"remarks": ["1 of the 6 melts showed Bragg peaks at first, and ended amorphous only when cooled again, faster."]}, "run_times": ["r²SCAN+rVV10 relaxation, perturbation theory with a field and Allen–Feldman sums in our DFT code (98 atoms): 668 s on 16 vCPUs (AMD EPYC)."]}